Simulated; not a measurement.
{"formula": "Ra2CmF8", "space_group": "C2/m", "property": "magnetic ordering temperature, exchange couplings and magnons", "method": {"name": "r²SCAN fit to collinear orders' energies, with a classical Monte Carlo", "program": "The DFT code and UppASD 6.0.2", "known_error": "Our tests had too few crystals with such spins to give its error."}, "notes": ["These values belong to the calculated collinear order, which may well not be the real one, and another order would have others.", "The couplings are from the energies of collinear orders, with the relaxed crystal held. 10 runs were made, in cells of up to 22 atoms. The k-meshes have 48 to 72 points.", "The Curie–Weiss temperature is much rougher than an ordering temperature, and can have the wrong sign where couplings compete.", "With the same couplings, quantum spins S would have mean-field and Curie–Weiss temperatures (S + 1)/S times as large as these classical ones.", "The remaining notes are on the crystal's structure and ground state.", "Nearly all the compounds of Cm and Ra from which the hull is built are copies of like elements' compounds, so a missing competing phase is likelier than usual.", "A partly filled 5f shell has several states in r²SCAN, and a calculation can end in one that is up to 0.1 eV per atom above the lowest, with another gap and another ranking of the magnetic orders.", "The ground state's moments on curium are the spins alone, without the orbital moments that spin–orbit coupling brings. The real moments on curium, and their order, may be quite different, or they may vanish.", "r²SCAN puts the filled 5f levels of curium too high and the empty ones too low, so the real gap may be much wider than r²SCAN's, as it was by 1.5 to 2 eV in our tests of three dioxides.", "r²SCAN can choose the wrong magnetic order, or give one to a crystal that really has none."], "caution": "Some of these results are doubtful; see the notes after them.", "structure": {"cell": {"a": 16.75, "b": 4.244, "c": 5.499, "beta": 107.8}, "sites": [["Ra", "4i", 0.3312, 0, 0.3222], ["Cm", "2a", 0, 0, 0], ["F", "4i", 0.0907, 0, 0.3758], ["F", "4i", 0.119, 0, 0.9257], ["F", "4i", 0.2729, 0, 0.7557], ["F", "4i", 0.4887, 0, 0.2069]], "relaxed_in": "r²SCAN", "starting_structure": "a guess, made by putting other elements into another crystal's structure, with its cell estimated from like compounds, by learned potentials and a fit to DFT's volumes"}, "values": {"curie_temperature_K": null}, "ground_state": {"method": "r²SCAN", "program": "dft", "energy_above_hull_meV_per_atom": 1, "magnetic_order": "ferromagnetic", "kind_of_order_is_decided_in_this_method": false}, "notes_on_the_results": {"notes": ["Because of the f moments of Cm, none of the figures below is given as a value.", "They are fitted to E = −Σ J e·e over pairs of unit vectors, so a positive J favours parallel spins. There are 4 couplings, out to 8.6 Å, which take in those of longer bonds. Of the couplings, 2 are too small to tell from none, and taken as none. The fit has no separate term for one bond within that reach, at 8.49 Å, so its coupling is either missing or taken in by others. The fit misses the energies by 0.02 meV per spin, where those energies span 2.2 meV per spin. The spins are Cm 6.0 μB, by the orders' net moments. Spin–orbit coupling is left out, and the functional describes the f moments of Cm badly, so what follows may be far from the truth.", "The chief couplings in meV, each with the first atom's number of such neighbours: Cm–Cm +1.02 (2 at 4.24 Å), +0.06 (2 at 5.50 Å).", "All of one atom's couplings add up to: Cm +2.15 meV.", "In the model this order is stable against every small turn, so no spiral, canting or other order lies lower.", "In a classical Monte Carlo (UppASD) it orders at 1.8 K, against 8.3 K in mean field. In one direction its order has next to no stiffness, since its layers or chains are hardly coupled or since couplings cancel, and a lone layer or chain of such spins never quite orders. So the Monte Carlo's figure is only an estimate: the temperature at which the order spreads across the finite sample that was simulated, or across one of its layers. Whether and where the real crystal orders would depend on its anisotropy and on quantum fluctuations, which are left out. The Curie–Weiss temperature is +8.3 K for these classical spins.", "Magnons, by UppASD's linear spin-wave theory without anisotropy: their band is 1.4 meV wide, and some spins twist almost freely, at least in one direction, so no stiffness is given for the long waves.", "The remaining notes are on the crystal's structure and ground state.", "The magnetic order is undecided, since the lowest states are too close to rank with confidence.", "The gap depends on the order: in r²SCAN and on the same k-points, another state, with opposed spins and no net moment, has a gap that is 0.05 eV wider."]}, "run_times": {"this_property": ["r²SCAN single point, 10 runs (22 atoms, spin-polarised): from 18 s (60 k-points) to 2.1 min (72 k-points) on 16 vCPUs, summing to 7.6 min.", "UppASD, classical Heisenberg Monte Carlo temperature scan with the model's ground state and spin waves (1 spin and 2 couplings per cell, supercells of some thousands of spins): 26 s on 16 vCPUs (AMD EPYC).", "Together these used 2.1 vCPU-hours."]}}